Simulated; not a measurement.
{"formula": "Ba2MnZn2As2O2", "space_group": "I4/mmm", "property": "Raman spectrum", "method": {"name": "harmonic modes at Γ, from force constants by displacements in r²SCAN", "program": "The DFT code, with our own scripts for the modes and their symmetries", "known_error": "In our tests on 8 metals, half of 23 measured Raman lines were met within 2.1%, but three were 13 to 15% off."}, "notes": ["The lines' areas aren't calculated.", "Scattering by magnons is left out.", "The k-points can move a metal's low modes far: in our tests a denser mesh raised one by half in one metal, and made a large imaginary one real in another.", "The remaining notes are on the crystal's structure and ground state.", "r²SCAN can give a metal moments that are too large, or that the real one lacks, and can choose the wrong order."], "caution": "Some of these results are doubtful; see the notes after them.", "structure": {"cell": {"a": 4.223, "c": 19.507}, "sites": [["Ba", "4e", 0, 0, 0.4089], ["Mn", "2a", 0, 0, 0], ["Zn", "4d", 0, 0.5, 0.25], ["As", "4e", 0, 0, 0.1751], ["O", "4c", 0, 0.5, 0]], "relaxed_in": "r²SCAN", "starting_structure": "a calculated one from the Materials Project"}, "values": {"lines_allowed_by_symmetry": 6, "strongest_line_cm-1": null, "strongest_line_percent_of_area": null, "strongest_line_efficiency_1e-9_per_cm_per_sr": null, "total_efficiency_1e-9_per_cm_per_sr": null, "lines": [{"frequency_cm-1": 77, "symmetry": "Eg", "kinetic_energy_and_motion": "Ba 67%, As 22%"}, {"frequency_cm-1": 103, "symmetry": "Eg", "kinetic_energy_and_motion": "Zn 44%, Ba 30%, As 26%"}, {"frequency_cm-1": 125, "symmetry": "B1g", "kinetic_energy_and_motion": "Zn 100%"}, {"frequency_cm-1": 133, "symmetry": "A1g", "kinetic_energy_and_motion": "Ba 93%"}, {"frequency_cm-1": 184, "symmetry": "A1g", "kinetic_energy_and_motion": "As 93%"}, {"frequency_cm-1": 187, "symmetry": "Eg", "kinetic_energy_and_motion": "As 52%, Zn 46%"}], "optical_modes_by_where_symmetry_allows_them": {"Raman": "2A1g + B1g + 3Eg", "infrared": "4A2u + 5Eu", "neither Raman nor infrared": "B2u"}}, "ground_state": {"method": "r²SCAN", "program": "dft", "energy_above_hull_meV_per_atom": 6, "magnetic_order": "antiferromagnetic", "kind_of_order_is_decided_in_this_method": false}, "notes_on_the_results": {"notes": ["In r²SCAN the crystal has no gap, so any laser would be in resonance.", "A separate calculation of its harmonic spectrum, by frozen waves, found no imaginary mode at its own wavevectors.", "The remaining notes are on the crystal's structure and ground state.", "The magnetic order is undecided, since the lowest states are too close to rank with confidence."]}, "run_times": {"this_property": ["r²SCAN finite-difference Γ-point phonons with their ground state (18 atoms, 288 k-points, spin-polarised): 20 min on 16 vCPUs (AMD EPYC)."]}}